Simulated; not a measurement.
{"formula": "NaP", "space_group": "P2_12_12_1", "property": "refractive index and optical absorption", "method": {"name": "r²SCAN by independent particles, moved to HSE06's gap, without excitons, local fields, phonons or spin–orbit coupling", "program": "dft", "known_error": "In our tests on 54 crystals with direct gaps over 1.2 eV, it missed the refractive index measured below the gap by 3% on average, while Abbe numbers were about a quarter too high, and absorption near the edge was often only half the measured."}, "notes": ["The onsets share the error of HSE06's gap. In our tests on 150 semiconductors to which it gave 1 to 4 eV, HSE06 missed the measured gap by 0.3 eV on average, and was up to about 1 eV too narrow in ionic ones.", "The remaining notes are on the crystal's structure and ground state.", "The gap in r²SCAN is typically 20 to 30% too narrow, by our tests."], "caution": "Some of these results are doubtful; see the notes after them.", "structure": {"cell": {"a": 5.605, "b": 6.02, "c": 10.084}, "sites": [["Na", "4a", 0.1149, 0.1125, 0.4185], ["Na", "4a", 0.1557, 0.3349, 0.7843], ["P", "4a", 0.1121, 0.5566, 0.5338], ["P", "4a", 0.1543, 0.1798, 0.1166]], "relaxed_in": "r²SCAN", "starting_structure": "a measured one from the Crystallography Open Database"}, "values": {"refractive_index_at_long_wavelengths": 2.67, "electronic_permittivity": 7.14, "refractive_index_at_589_nm": 3.17, "refractive_index_at_589_nm_by_polarisation": {"along a": 3.47, "along b": 3.12, "along c": 2.91}, "birefringence_at_long_wavelengths": 0.41, "birefringence_at_589_nm": 0.558, "abbe_number": null, "onset_of_direct_absorption_at_1_per_μm_eV": 1.6, "onset_above_band_gap_eV": 0.05, "onset_of_direct_absorption_at_10_per_μm_eV": 2.27, "direct_absorption_at_589_nm_per_μm": 5.2, "efficiency_of_an_ideal_solar_cell_0.5_μm_thick_by_direct_absorption_percent": 28.6}, "ground_state": {"method": "r²SCAN", "program": "dft", "energy_above_hull_meV_per_atom": 0, "magnetic_order": "none"}, "notes_on_the_results": {"notes": ["Every transition is moved up by 0.37 eV, which makes the least direct gap 1.59 eV, as in HSE06. The band gap in HSE06 is 1.55 eV, and without phonons nothing is absorbed between the two.", "The transition across r²SCAN's least direct gap, at Γ, is allowed: its Kane energy 2|p|²/m is 1.01 eV, as a mean over polarisations (3.0 along a, 0.00 along b and 0.00 along c).", "Some polarisation reaches 1 per μm at 1.59 eV, and at 2.02 eV all of them do, a spread of 0.43 eV. By axis, it is first reached at 1.59 eV along a, 2.02 eV along b and 1.66 eV along c.", "Up to 9 eV, the mean ε₂, smoothed, has peaks of 9.1 at 3.7 eV, 8.8 at 4.3 eV and 8.6 at 6.1 eV.", "Light of 589 nm lies above the direct gap, so the index there is the real part of a complex one, which we haven't tested and which can change fast with the wavelength. The mean index rises by 0.1104 from 656 to 486 nm, for an Abbe number of 19.7, which doesn't count, since the crystal absorbs at or near those wavelengths.", "Sunlight (AM1.5G) offers 27.3 mA/cm² above the band gap of 1.55 eV, of which a film 500 nm thick on a mirror, with no reflection at its front, absorbs 24.9. With only the radiative loss of a perfect absorber with that gap, a film's efficiency would be 28.6%."]}, "run_times": {"this_property": ["HSE06 single point with band energies (16 atoms, 75 k-points, bands at 3 k-points): 56 s on 16 vCPUs (AMD EPYC).", "r²SCAN single point with independent-particle optics, 2 runs (16 atoms, 48 k-points): 14 s (1 k-point for the optics, 23 empty bands) and 7.2 min (65 empty bands) on 4 vCPUs (AMD EPYC).", "Together these used 45 vCPU-minutes."]}}